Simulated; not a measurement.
{"formula": "CdGaAsS", "space_group": "R3m", "property": "Bader charges", "method": {"name": "r²SCAN, with Bader's analysis of the density", "program": "our DFT code", "known_error": "In our tests on over 100 crystals, our DFT code's and VASP's mean charges of an element differed by 0.01 e in the median, and by about 0.3 e at most, in perchlorates, where our DFT code's match a calculation with all the electrons."}, "notes": ["A Bader charge is not an oxidation state: in a salt it's usually smaller, and in an alloy it also counts how the atoms share the space.", "Our own script averages the atoms' charges, and gives any maximum of the density on a bond between two like atoms of a non-metal or metalloid to those atoms."], "structure": {"cell": {"a": 4.05, "c": 20.21}, "sites": [["Cd", "3a", 0, 0, 0], ["Ga", "3a", 0, 0, 0.4997], ["As", "3a", 0, 0, 0.8709], ["S", "3a", 0, 0, 0.3843]], "relaxed_in": "r²SCAN", "starting_structure": "a calculated one, made by putting other elements into a structure from the Materials Project or the Crystallography Open Database and relaxing it with the learned potential PET-OMat"}, "values": {"mean_charges_e": {"Cd": 0.82, "Ga": 0.89, "As": -0.76, "S": -0.95}, "mean_basin_volumes_Å3": {"Cd": 21.3, "Ga": 16.1, "As": 30.5, "S": 27.8}}, "ground_state": {"method": "r²SCAN", "program": "our DFT code", "energy_above_hull_meV_per_atom": 12, "magnetic_order": "none"}, "notes_on_the_results": {"notes": ["The remaining notes are on the crystal's structure and ground state.", "At its size, the gap in r²SCAN is typically 20 to 40% too narrow, by our tests, and can be under half the real one."]}, "run_times": {"this_property": ["Our DFT code, r²SCAN single point with Bader charges (4 atoms, 500 k-points): 5 s on 4 vCPUs (AMD EPYC)."]}}